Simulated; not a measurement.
{"step": "Sc(MeCp)2* + H* → Sc(MeCp)* + MeCpH*", "abbreviations": {"MeCpH": "1-methylcyclopentadiene, C6H8", "MeCp": "methylcyclopentadienyl, C6H7"}, "face": "ScSi(010)", "about": "Part of a network of reactions for the thermal atomic layer deposition of ScSi on itself. The slab was cut from the crystal at rev-vdW-DF2's lattice (a = 3.975, b = 9.870, c = 3.658 Å), and is 7.6 Å thick, with its lowest 50% of atoms held and Sc and Si outermost. In rev-vdW-DF2 it had the lowest surface energy of 26 endings of 9 low-index faces that aren't polar, each in its smallest cell, at chemical potentials midway between those of the film's equilibria with its two neighbouring solids. In rev-vdW-DF2's tests of this slab with Cl, CO and an adatom, a finer k-mesh than the energies' moved an energy of adsorption by up to 0.01 eV (0.6%), a wider cell (where the site was the same) by 0.007 eV (0.3%), and more held layers by 0.02 eV (1.1%), where the percentages are of those energies' mean size. Its low work function can bring the program's warning of density in the vacuum, but 7.5 Å more vacuum moved the energies of HN(CH₃)₂, CH₃ and Br by at most 0.001 eV (0.1% of their binding).", "method": "Plane-wave PAW DFT in our DFT code. rev-vdW-DF2 made the structures and vibrations, from starts that learned potentials proposed, and r²SCAN+rVV10, optB88-vdW and RPBE are single points on those structures. optB88-vdW is close kin to rev-vdW-DF2, so their agreement shows little, and RPBE has no dispersion, so it binds large fragments too weakly. A star marks what is adsorbed. Each fragment is alone in its cell on a clean face, where a film that grows is crowded and rough. Energies are electronic, with no zero-point energy unless they say so. The slab is Sc44Si44, with its lowest 44 atoms held, in a cell of 1.60 nm² by 27.5 Å, with a dipole correction. Its k-mesh is 2×2 shifted for structures and 2×2 shifted for energies, which are extrapolated from a Gaussian smearing of 0.2 eV. Each energy had a search for lower electronic states. rev-vdW-DF2's also tested for a magnet, and the other methods have spin only where it found one. Wavenumbers are with the slab held still, so by the reduced mass the stretch of a bond to one of its atoms is too low, by up to about half where that atom is much the lighter. Reactants and products are each at their lowest found, and apart, from runs that aren't among those timed here. Atoms count as bonded within 1.22 times the sum of their covalent radii plus 0.1 Å, and hollows of different stacking aren't told apart.", "search": "The learned potential PET-MAD began 96 scans, and refined the lowest, which it also tried at 72 other places. Another learned potential climbed from 32 copies of the lowest tops. DFT tried 2 of the lowest paths, and a lower one may exist. Moves between sites and conformers are taken to be faster than the step. One calculator jumped between all these structures, which is the likely cause of any warning on its trajectory's energy. This is a second and harder search, whose top is given in place of the first one's.", "known_errors": ["Against 15 barriers of small molecules on Ru, Rh, Ir and NiAl, derived from measurements (three are those of functionals that match molecular beams, one of them RPBE), the mean absolute error was 0.41 eV (46% of the mean size) in rev-vdW-DF2, 0.50 (55%) in r²SCAN+rVV10, 0.35 (39%) in optB88-vdW and 0.16 (18%) in RPBE. On average rev-vdW-DF2 put the 7 from the gas 0.56 eV (77%) too low, the 5 splittings on the surface 0.29 eV (31%) too low and the 3 recombinations 0.28 eV (22%) too high. In rev-vdW-DF2, 29 differences between them of over 0.2 eV (0.87 on average) were 58% off, and 86% had the right sign. So rev-vdW-DF2 missed our pass mark (0.2 eV and 25%, with differences under 50% off and 85% right in sign). RPBE met it. Trends between faces are barely tested. No measured case had a halogen, a precursor or a large ligand, or was on Mo or a silicide.", "In all 26 whole reactions that were checked against tabulated enthalpies (of metal halides, carbonyls and RuO₄), all four methods put the way from the gaseous precursor to the film too far uphill, by a mean 1.6 to 1.9 eV a molecule (47% to 57% of the mean size). Their spread doesn't show this error, and how it's shared among the steps is unknown.", "A random 162 steps were searched again on PET-MAD alone, about three times as hard and from another seed. In rev-vdW-DF2 its top was over 0.1 eV lower (about 14% of a typical barrier) in 24, and that much higher in 11. Only 10 of the lower ones were converged saddles that lead to the products, and those were at most 0.5 eV lower.", "As a test of the program alone, VASP made r²SCAN+rVV10 single points on the same structures for 1099 steps of smaller fragments without spin. Its barriers differed from our DFT code's by a mean 0.004 eV (0.6% of their mean size), and by at most 0.03."], "outcome": "The top is a saddle that was converged on DFT's forces, with a negative curvature along its mode. DFT relaxations from its two sides gave the structures before and after it. Those could stop at 0.05 eV/Å, so either may be a shelf and no true minimum. It's the highest point of a path of several stages, not all of which DFT followed.", "top_above_the_reactants_eV": {"rev-vdW-DF2": 2.32, "r²SCAN+rVV10": 2.5, "optB88-vdW": 2.35, "RPBE": 2.3, "range": "0.20 eV, 8% of their mean size (0.18 eV without RPBE)"}, "reaction_energy_eV": {"rev-vdW-DF2": 1.85, "r²SCAN+rVV10": 1.87, "optB88-vdW": 1.87, "RPBE": 1.78, "range": "0.09 eV, 5% of their mean size (0.02 eV without RPBE)", "signs": "agree"}, "rates": {"about": "By transition-state theory, at kT/h over the highest in free energy of the top and the two sides, with no tunnelling, diffusion or count of equivalent paths. Where two fragments meet, a constant is per site, and is to be multiplied by both coverages. The adsorbate's atoms vibrate harmonically on a rigid slab, with imaginary modes and those under 50 cm⁻¹ raised to that, which understates the entropy of what is loosely bound.", "°C": [200, 300, 400], "forward": {"rev-vdW-DF2_zero_point_change_to_the_top_eV": -0.07, "rev-vdW-DF2_prefactor_over_the_top_at_300_°C_per_s": "1.8e+13", "log10_rate_constant_per_s": {"rev-vdW-DF2": [-10.9, -6.6, -3.6], "r²SCAN+rVV10": [-12.7, -8.1, -4.9], "optB88-vdW": [-11.2, -6.9, -3.8], "RPBE": [-10.6, -6.4, -3.4], "range": [2.1, 1.7, 1.5], "range_without_RPBE": [1.8, 1.5, 1.3]}}, "backward": {"rev-vdW-DF2_zero_point_change_to_the_top_eV": -0.16, "rev-vdW-DF2_prefactor_over_the_top_at_300_°C_per_s": "1.3e+13", "log10_rate_constant_per_s": {"rev-vdW-DF2": [9.6, 10.3, 10.8], "r²SCAN+rVV10": [8.0, 8.9, 9.6], "optB88-vdW": [9.6, 10.2, 10.7], "RPBE": [9.1, 9.9, 10.4], "range": [1.6, 1.4, 1.2], "range_without_RPBE": [1.6, 1.4, 1.2]}}}, "in_rev-vdW-DF2": {"apart": {"Sc(MeCp)2*": "Sc to 4 Sc and 1 Si; C to 1 Sc (×4); H to 1 Sc (×4)", "H*": "H to 2 Sc", "Sc(MeCp)*": "Sc to 4 Sc and 1 Si; C to 1 Sc (×2); H to 1 Sc (×2)", "MeCpH*": "C to 1 Sc (×4); C to 2 Sc"}, "along_the_path": {"before": {"eV_against_the_top_on_the_structures_mesh": -2.22, "parting_Sc1–C20_Å": 2.55, "forming_C26–H28_Å": 3.23, "bonded": "Sc to 4 Sc and 1 Si; C to 1 Sc (×4); H to 1 Sc (×4); H to 2 Sc"}, "top": {"eV_against_the_top_on_the_structures_mesh": 0.0, "parting_Sc1–C20_Å": 2.44, "forming_C26–H28_Å": 1.47, "bonded": "Sc to 4 Sc and 1 Si; C to 1 Sc (×5); H to 1 Sc (×2); H to 2 Sc"}, "after": {"eV_against_the_top_on_the_structures_mesh": -1.4, "parting_Sc1–C20_Å": 2.6, "forming_C26–H28_Å": 1.15, "bonded": "Sc to 4 Sc and 1 Si; C to 1 Sc (×4); H to 1 Sc (×3)"}}, "at_the_top": {"bonds_to_the_slab_Å": {"Sc1–Si(s)": [2.67], "Sc1–Sc(s)": [3.31, 3.43, 3.44, 3.61], "C11–Sc(s)": [2.6], "H12–Sc(s)": [2.24], "C13–Sc(s)": [2.53], "H14–Sc(s)": [2.17], "C22–Sc(s)": [2.77], "C24–Sc(s)": [2.33], "C26–Sc(s)": [2.65], "H28–Sc(s)": [2.1, 2.28]}, "own_bonds_Å": {"Sc1–C6": 2.47, "C2–C6": 1.5, "Sc1–C7": 2.54, "C6–C7": 1.41, "Sc1–C9": 2.46, "C7–C9": 1.41, "Sc1–C11": 2.33, "C9–C11": 1.44, "Sc1–C13": 2.35, "C6–C13": 1.44, "C11–C13": 1.48, "C15–C19": 1.49, "Sc1–C20": 2.44, "C19–C20": 1.39, "Sc1–C22": 2.67, "C20–C22": 1.45, "C22–C24": 1.47, "C19–C26": 1.47, "C24–C26": 1.46}, "bader_charge_e": -0.91, "bader_charges_e": {"Sc1": 1.37, "C2": 0.03, "C6": -0.14, "C7": -0.13, "C9": -0.15, "C11": -0.35, "C13": -0.37, "C15": 0.03, "C19": -0.03, "C20": -0.21, "C22": -0.33, "C24": -0.24, "C26": -0.07}, "work_function_eV": {"clean": 2.94, "with_it": 2.9}, "d_band_centre_of_the_bonded_atoms_when_clean_eV": 1.38, "largest_move_of_a_slab_atom_Å": 0.34, "wavenumbers_cm-1": "900i 45 60 64 79 90 97 107 126 130 143 168 190 191 212 236 270 284 321 326 335 345 523 539 578 596 601 621 665 681 736 750 776 794 842 848 851 871 912 913 942 946 949 966 1001 1005 1011 1021 1023 1046 1065 1123 1173 1193 1196 1242 1268 1284 1303 1319 1320 1356 1365 1377 1418 1426 1429 1434 1461 1502 2710 2772 2857 2904 2943 2945 2984 3005 3013 3015 3034 3050 3090 3129", "structure_Å": "Sc1 0.00 0.00 2.24; C2 1.47 2.74 3.94; H3 2.20 2.67 3.12; H4 1.92 2.30 4.83; H5 1.30 3.81 4.13; C6 0.18 2.07 3.58; C7 -0.59 1.20 4.40; H8 -0.27 0.84 5.38; C9 -1.78 0.84 3.73; H10 -2.54 0.16 4.11; C11 -1.80 1.48 2.44; H12 -2.73 1.81 1.94; C13 -0.56 2.28 2.36; H14 -0.59 3.29 1.86; C15 -2.35 -2.89 4.18; H16 -2.44 -2.06 4.90; H17 -2.58 -3.83 4.71; H18 -3.13 -2.77 3.40; C19 -1.00 -2.94 3.56; C20 0.03 -2.01 3.61; H21 0.06 -1.18 4.32; C22 1.11 -2.38 2.72; H23 2.16 -2.11 2.91; C24 0.78 -3.73 2.23; H25 1.54 -4.51 2.22; C26 -0.59 -4.01 2.64; H27 -0.91 -5.04 2.82; H28 -1.53 -3.88 1.50; Si(s) 0.16 -0.06 -0.43; Sc(s) 2.80 -0.58 0.04; Sc(s) -2.47 0.56 0.10; Sc(s) -0.17 -2.83 0.30; Sc(s) 0.47 2.63 0.07; Sc(s) -3.03 -4.79 0.05"}}, "notes": ["Whatever has over nine atoms other than H is in a wider cell than the rest. Each energy is taken against its own cell's clean slab."], "run_times": ["a search for a fragment's poses with the learned potential PET-MAD (115 atoms): 2,381 s on 16 vCPUs (AMD EPYC).", "a search for a step's saddles with the learned potential PET-MAD (116 atoms): 4,054 s on 16 vCPUs (AMD EPYC).", "rev-vdW-DF2 search for a saddle and its ends in our DFT code, with the learned potential PET-MAD choosing the steps, 2 runs (116 atoms): 1,697 to 2,218 s each on 16 vCPUs (AMD EPYC).", "rev-vdW-DF2 relaxation of a slab in our DFT code (88 atoms): 95 s on 16 vCPUs (Intel Xeon).", "rev-vdW-DF2 single point on a slab in our DFT code, with a search for lower electronic states, 3 runs (88 to 116 atoms): 34 to 952 s each on 16 vCPUs (AMD EPYC).", "r²SCAN+rVV10 single point on a slab in our DFT code, with a search for lower electronic states, 2 runs (88 to 116 atoms): 173 to 244 s each on 16 vCPUs (Intel Xeon).", "optB88-vdW single point on a slab in our DFT code, with a search for lower electronic states, 2 runs (88 to 116 atoms): 42 to 49 s each on 16 vCPUs (AMD EPYC).", "RPBE single point on a slab in our DFT code, with a search for lower electronic states, 2 runs (88 to 116 atoms): 32 to 48 s each on 16 vCPUs (AMD EPYC, Intel Xeon).", "searches for saddles and their ends with a learned potential, and not DFT (116 atoms): 11 s on one shared H100.", "rev-vdW-DF2 force constants of an adsorbate by finite differences in our DFT code, 5 runs (116 atoms): 598 to 1,073 s each on 16 vCPUs (AMD EPYC)."]}